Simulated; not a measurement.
{"formula": "EuSn2P2", "space_group": "R-3m", "property": "Mössbauer parameters", "of": {"nucleus": "119Sn"}, "method": {"name": "r²SCAN+rVV10", "program": "dft", "known_error": "In our tests its isomer shifts missed 27 measured ones by 0.12 mm/s on average, and its splittings were typically a quarter off, and too large for tin(II)."}, "notes": ["The parameters are for atoms at rest. Velocities are for the γ ray of 23.87 keV. The splitting has the sign of eQVzz, for the excited level's tabulated quadrupole moment Q of −132 mb (Stone, IAEA, INDC(NDS)-0833, 2021).", "The hyperfine field rests on the calculated magnetic order, leaves out its orbital and dipolar parts, and isn't given as a value. At Sb in Pd₂MnSb it was 15% too large (Phys. Rev. C 13, OSTI 7362589).", "The isomer shift is against CaSnO₃ or SnO₂, from the density at the nucleus by a straight line that is fitted to the measured shifts of 27 sites. How well it ranks similar crystals hasn't been tested.", "Spin–orbit coupling is left out, which can move the gradients at and beside Eu and Sn. In our tests it moved some heavy elements' by next to nothing, and Bi's in Bi₂Se₃ by over half.", "The gradients are those of the magnetic state, whose order, uneven filling of the orbitals or slight distortion can give a site a gradient or an asymmetry that the structure's symmetry forbids.", "The remaining notes are on the crystal's structure and ground state.", "r²SCAN can make the volume of a compound of divalent Eu 5% too small."], "caution": "The crystal's structure or ground state is in some doubt; see the notes after the results.", "structure": {"cell": {"a": 4.088, "c": 25.778}, "sites": [["Eu", "3a", 0, 0, 0], ["Sn", "6c", 0, 0, 0.212], ["P", "6c", 0, 0, 0.4037]], "relaxed_in": "r²SCAN+rVV10", "starting_structure": "a calculated one from the Alexandria database"}, "values": {"sites": {"Sn": {"isomer_shift_mm_per_s": 2.76, "quadrupole_splitting_mm_per_s": 0.59, "Vzz_1e21_V_per_m2": -7.09, "asymmetry": 0, "Vzz_axis": "along c", "contact_hyperfine_field_T": null}}}, "ground_state": {"method": "r²SCAN+rVV10", "program": "dft", "energy_above_hull_meV_per_atom": 0, "magnetic_order": "ferromagnetic", "kind_of_order_is_decided_in_this_method": false}, "notes_on_the_results": {"notes": ["At Sn the calculation gives a contact hyperfine field of +10.0 T, counted as positive along the crystal's net spin moment.", "By Löwdin's projections, Sn's valence shell holds 1.60 s and 2.13 p electrons, of which the p orbital along the axis of Vzz holds 0.79 electrons, and the two across it 0.67 each on average. These counts move charge from anions to cations, so they compare only between sites with like neighbours, and to about 0.03 electron. In our tests an imbalance of under 0.2 electron followed the gradient poorly. In a few test crystals an s electron was worth about +3.6 mm/s of shift, and a p electron −0.4.", "The remaining notes are on the crystal's structure and ground state.", "The magnetic order is undecided, since the lowest states are too close to rank with confidence.", "r²SCAN puts europium's filled 4f states too high, which often closes a gap, and then makes its magnetic order unreliable. In that functional the crystal's electrons nearly fill whole bands, so the real one may well be a semiconductor.", "Spin–orbit coupling takes the ground state's density of states at the Fermi level from 0.11 to 0.15 per eV per atom.", "r²SCAN+rVV10 can choose the wrong magnetic order in a metal."]}, "run_times": {"this_property": ["r²SCAN+rVV10 single point with electric field gradients, 2 runs (5 atoms, spin-polarised): 34 s (1,728 k-points) and 44 s (3,200 k-points) on 16 vCPUs (Intel Xeon).", "r²SCAN+rVV10 single point (5 atoms, 722 k-points, spin-polarised): 67 s on 4 vCPUs (Intel Xeon).", "Together these used 25 vCPU-minutes."]}}